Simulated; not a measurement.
{"formula": "Nb2CrFe", "space_group": "P4/mmm", "property": "magnetic ground state among collinear orders", "method": {"name": "r²SCAN", "program": "dft", "known_error": "On metals of V to Ni other than oxides and halides in our tests, it told rightly whether a magnet has a net moment or is an antiferromagnet in 82 of 96, made strong magnets' net moments 14% too large on average, and gave moments to 13 of 22 that have no magnetic order. Its competing phases and elements may have used any of our builds. Put on one zero, their energies agreed within 0.13 meV per atom in nine of ten, but about one magnetic run in fifty ended in another state."}, "notes": ["The moments are spins alone, and a site's is that within a sphere whose radius is about 0.4 of its atom's shortest bond.", "The polarisation is averaged over about 0.1 eV.", "Moments that are too large can reverse the polarisation's sign, as they do in iron.", "r²SCAN puts the magnetic metals Cr, Fe and Co too low in energy beside many of their compounds, so one that has been made can seem unstable, most of all where that element is among its competing phases.", "In our tests r²SCAN made most magnetic metals' net moments too large, a few by over half. A weak moment can be several times too large, and even a large one may not be real."], "caution": "Some of these results are doubtful; see the notes after them.", "values": {"magnetic_order": "ferromagnetic", "kind_of_order_is_decided_in_this_method": true, "net_moment_μB_per_formula_unit": 1.21, "magnetisation_T": 0.24, "site_moments_μB": {"Nb": -0.38, "Cr": 0.56, "Fe": 1.9}, "spin_polarisation_at_fermi_level_percent": 14, "list_of_orders": [{"order": "parallel spins", "energy_meV_per_magnetic_atom": 0}, {"order": "Cr opposed to Fe (spins opposed in all of the Cr–Fe pairs at 3.06 Å, none of the Cr–Cr pairs at 3.10 Å, none of the Fe–Fe pairs at 3.10 Å and none at 6.12 Å) (0.8 μB on Cr)", "energy_meV_per_magnetic_atom": 15.6}, {"order": "spins opposed in none of the Fe–Fe pairs at 3.10 Å and all at 6.12 Å (no moment on Cr)", "energy_meV_per_magnetic_atom": 16.2}]}, "structure": {"cell": {"a": 3.098, "c": 6.121}, "sites": [["Nb", "2g", 0, 0, 0.2488], ["Cr", "1c", 0.5, 0.5, 0], ["Fe", "1d", 0.5, 0.5, 0.5]], "relaxed_in": "r²SCAN", "starting_structure": "a calculated one from the Alexandria database"}, "ground_state": {"method": "r²SCAN", "program": "dft", "energy_above_hull_meV_per_atom": 113}, "notes_on_the_results": {"notes": ["By their coarse meshes of k-points, the list's energies can be several meV off.", "The opposed moments on Nb are too small to count in the order's name, and over 0.5 μB they would make it ferrimagnetic.", "This is the lowest state found from 19 collinear starts. The list's distances and energies, per Cr or Fe atom, are from rougher runs with fewer k-points, on the structure relaxed from parallel spins. With the two compared states relaxed and with the full k-points, the best other state lies 10.4 meV per Cr or Fe atom higher. The list leaves out further states, from +32 up."]}}